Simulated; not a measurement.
{"material": "amorphous SiO₂/largely crystalline HfO₂ with an oxide layer of 50% In and 50% La, at 10.9×10¹⁴ cations/cm²", "family": "thinner and thicker dipole layers between amorphous silica and largely crystalline hafnia", "design": {"dopant": "In", "codopant": "La", "share": 50, "cations": 12}, "added_cations_1e14_per_cm2": {"In": 5.44, "La": 5.44}, "method": "Learned potentials made this structure. NEP89 quenched the two films, and PET-MAD relaxed them, and then, with every mass set to 25 u, melted the middle of the stack at 5000 K, held it at 3200 K for 4.5 ps, cooled it to 1400 K in 9 ps and then to 100 K, and relaxed it. r²SCAN at 500 eV (PAW, Γ point, dipole correction) then relaxed it for up to 12 steps, towards 0.12 eV/Å. Atoms tagged 0 stayed where the potentials put them, and those tagged 2 moved as one body. The undoped stacks' and crystalline oxides' values were calculated beforehand in the DFT code, with the same PAW files. A threshold shift is the vacuum step of a blank, which is the same stack with a layer of HfO₂, less this stack's. The blank's layer has as many cations as this one. What HSE06 adds to the blank is taken from a blank with eight. No cell was tested for whether bonds still join the silica to the hafnia.", "check_against_measurements": "At this dose the method failed its check. With La, Al and Y, mean shifts from the blank were 0.37 V off, where predicting no shift gives 0.29, though the three came out in the measured order. From the stack with no layer, which wasn't the check's zero, they were 0.20 V off. The measured values were interpolated or scaled from other doses, and the other elements and quantities are unchecked at this one. No measured shift was compared for In. Measured with La alone, in other stacks: −55 mV for each 10¹⁴/cm² (Suarez-Segovia et al., IEEE Electron Device Letters), and −0.35 V from a cap of unknown dose (Sato et al., VLSI Symposium 2008).", "limits": "There is no silicon channel, gate metal or fixed charge, and the layer was put at the interface by hand. The potentials have no explicit long-range electrostatics. PET-MAD's energies favour large dipoles more than r²SCAN's do, so it probably exaggerates differences between layers. The slab's free faces can set its gap. The melt's height is fixed by an assumed volume for each oxide, which the added thickness mostly repeats.", "note": "This is one small glass. Its step scatters from glass to glass by 0.6 to 1.2 V, depending on the layer, so only the mean of many is a prediction. A state's shares are as the DFT code divides it among the atoms, and another division would give other shares.", "zero_of_the_shifts": "The blank only adds HfO₂ to HfO₂, which should shift nothing, yet its vacuum step lies 0.41 ± 0.05 V from that of the stack with no layer, for an unknown cause. So the zero of these shifts is unsure by about that much, and those from the blank were mostly more negative than the measured ones.", "threshold_shift_of_all_cells_V": {"mean": -0.712, "standard_error": 0.066, "cells": 126, "mean_from_the_stack_with_no_layer": -0.309}, "r2SCAN": {"vacuum_step_hafnia_less_silica_eV": -0.324, "slab_gap_eV": 3.272, "highest_filled_state_shares": {"O": 0.95, "Si": 0.0, "Hf": 0.05, "La": 0.0, "In": 0.0}, "lowest_empty_state_shares": {"O": 0.6, "Si": 0.03, "Hf": 0.03, "La": 0.07, "In": 0.28}, "threshold_shift_V": -1.033, "largest_force_left_eV_per_angstrom": 0.091, "dopants": {"In": {"effective_coordination_number": 4.98, "oxygen_bond_angstrom": 2.122, "share_of_its_oxygens_on_Si": 0.16, "share_of_its_oxygens_on_Hf": 0.68}, "La": {"effective_coordination_number": 4.78, "oxygen_bond_angstrom": 2.409, "share_of_its_oxygens_on_Si": 0.24, "share_of_its_oxygens_on_Hf": 0.64}}, "Si_O_Si_bridges": 43, "oxygens_on_one_Si": 10, "O_O_bonds": 0}, "structure_from_the_learned_potentials": {"cell_angstrom": [10.5, 10.5, 30.0], "elements": "O Si O Si O O O Si Si Si Si O O O O O O O Si O O O O O O O O Si Si O O O Si Si Si Si O O O O O Si O Si Si O O Si O O O Si Si Si O O Si O O O O O O O O O O Si Si O O Si O O O O Hf O Hf O Hf O O O O O O O Hf O O O O Hf O Hf Hf Hf Hf Hf O O O O O O O O Hf Hf O O O O O O O O Hf Hf O O Hf O Hf O O Hf O Hf O Hf O O Hf O Hf O Hf Hf O Hf O O O O O O La In O O La O In O In In In La O O O O In La O O La La O O O O", "tags": "111000110111011110001100110111010010110011110001111000000001000001000001122112111111121221121221221122221211112111222112122222222112112122121122111111111111111111111111111111", "positions_angstrom": [[8.567, 6.596, 11.748], [5.05, 0.994, 14.284], [7.392, 2.512, 10.01], [8.991, 2.382, 6.183], [5.299, 9.043, 7.082], [9.316, 6.219, 5.097], [3.035, 5.185, 15.425], [8.432, 9.429, 10.603], [4.609, 7.704, 7.665], [2.859, 5.164, 11.345], [8.38, 2.99, 11.241], [4.205, 7.567, 14.369], [9.418, 9.768, 7.444], [3.325, 3.832, 12.182], [7.242, 5.373, 9.705], [6.513, 1.683, 14.524], [3.69, 5.174, 9.888], [3.86, 3.095, 7.97], [1.38, 1.75, 6.542], [6.755, 5.609, 5.089], [5.274, 9.905, 14.178], [4.825, 7.727, 9.287], [10.026, 8.776, 5.096], [5.055, 3.831, 5.83], [8.818, 1.871, 12.288], [8.559, 0.36, 9.817], [8.08, 2.36, 7.537], [5.542, 7.934, 10.736], [0.363, 4.591, 9.993], [9.807, 8.737, 9.904], [10.437, 7.407, 7.294], [7.474, 4.196, 11.976], [5.292, 5.45, 5.763], [2.692, 6.386, 6.114], [2.611, 0.836, 9.275], [8.342, 5.941, 8.723], [6.901, 8.844, 10.602], [9.868, 5.657, 9.286], [0.071, 2.704, 6.455], [8.96, 0.892, 5.478], [1.597, 4.007, 9.106], [3.533, 7.895, 12.905], [1.25, 5.303, 11.194], [3.16, 2.181, 12.083], [9.948, 10.167, 5.946], [8.339, 5.241, 7.282], [8.464, 3.611, 5.264], [7.691, 1.398, 8.859], [4.46, 1.602, 12.86], [1.713, 10.256, 10.035], [1.823, 1.667, 12.849], [4.161, 2.634, 6.448], [5.199, 0.071, 7.597], [8.218, 5.172, 5.663], [0.951, 0.298, 5.944], [2.693, 2.35, 5.776], [10.4, 7.28, 5.664], [2.547, 5.174, 7.207], [3.906, 0.121, 8.575], [8.875, 9.509, 12.191], [8.208, 7.57, 8.563], [5.4, 6.366, 7.13], [3.919, 6.022, 5.08], [6.625, 0.3, 8.304], [1.715, 1.569, 8.105], [3.146, 1.846, 10.482], [4.995, 1.237, 6.471], [9.597, 8.398, 8.294], [3.162, 4.442, 8.535], [3.12, 7.67, 7.008], [1.366, 6.71, 5.262], [7.334, 5.682, 11.303], [0.168, 9.827, 21.24], [1.83, 9.792, 24.916], [1.831, 6.294, 24.92], [8.258, 2.443, 19.828], [1.38, 6.364, 19.326], [1.828, 2.792, 24.917], [5.972, 8.387, 15.356], [8.24, 9.834, 20.201], [1.29, 9.799, 18.874], [2.72, 9.71, 17.275], [3.027, 6.104, 20.578], [0.129, 6.411, 21.197], [5.341, 9.727, 16.97], [4.235, 4.544, 22.907], [5.655, 8.084, 19.31], [9.484, 4.55, 22.906], [2.981, 8.043, 24.492], [5.548, 2.831, 21.232], [5.684, 5.027, 19.019], [9.488, 8.042, 22.907], [8.128, 6.79, 19.991], [2.977, 1.042, 24.489], [6.756, 1.045, 23.103], [9.427, 8.143, 20.786], [0.395, 9.792, 23.387], [5.646, 6.294, 23.391], [4.296, 7.863, 20.878], [6.908, 6.547, 18.386], [9.481, 1.049, 22.904], [1.51, 4.544, 23.102], [9.521, 9.796, 24.855], [9.519, 2.797, 24.856], [0.228, 8.089, 19.284], [9.523, 6.294, 24.862], [3.98, 1.384, 15.462], [0.532, 6.285, 17.367], [4.376, 1.23, 20.778], [3.774, 0.906, 17.424], [6.76, 4.545, 23.101], [0.672, 4.458, 19.318], [8.104, 5.049, 17.715], [2.886, 6.612, 17.838], [4.231, 1.044, 22.906], [7.082, 6.294, 24.92], [4.272, 9.795, 24.864], [6.797, 6.747, 14.391], [9.014, 9.703, 16.424], [8.226, 1.044, 24.488], [0.175, 2.661, 21.222], [4.272, 6.292, 24.86], [8.231, 8.043, 24.491], [1.515, 8.043, 23.101], [2.977, 4.542, 24.491], [7.079, 2.796, 24.918], [6.762, 8.042, 23.102], [5.642, 2.795, 23.39], [7.081, 9.793, 24.917], [9.444, 1.055, 20.694], [7.818, 9.212, 14.728], [5.643, 9.793, 23.392], [3.377, 3.82, 18.915], [7.716, 8.26, 17.289], [0.392, 2.794, 23.388], [2.11, 2.075, 17.382], [8.229, 4.544, 24.49], [1.506, 1.043, 23.1], [1.681, 2.688, 19.515], [0.394, 6.295, 23.391], [2.784, 8.538, 19.707], [4.361, 4.51, 20.663], [4.237, 8.05, 22.91], [4.269, 2.794, 24.859], [9.819, 3.501, 10.617], [9.848, 0.398, 14.87], [5.447, 6.245, 21.349], [4.461, 8.601, 11.753], [1.004, 2.096, 15.328], [4.107, 8.244, 17.878], [3.329, 6.341, 12.341], [2.106, 8.599, 13.15], [5.039, 5.088, 14.326], [0.286, 9.461, 17.13], [4.072, 4.916, 17.319], [5.378, 1.196, 18.811], [6.766, 9.919, 18.695], [9.58, 5.366, 16.3], [8.544, 7.538, 13.544], [0.806, 10.186, 12.008], [9.97, 6.949, 14.902], [5.42, 6.869, 16.783], [2.985, 2.782, 21.062], [0.264, 1.053, 19.162], [8.093, 0.641, 13.722], [7.112, 2.833, 17.671], [5.089, 9.834, 21.243], [9.892, 3.466, 15.713], [9.105, 4.532, 20.551], [1.745, 7.21, 15.697], [2.866, 0.747, 19.458], [5.554, 3.898, 16.267], [8.029, 0.598, 17.379], [5.938, 6.518, 11.512]]}, "structure_after_r2SCAN": {"cell_angstrom": [10.5, 10.5, 30.0], "elements": "O Si O Si O O O Si Si Si Si O O O O O O O Si O O O O O O O O Si Si O O O Si Si Si Si O O O O O Si O Si Si O O Si O O O Si Si Si O O Si O O O O O O O O O O Si Si O O Si O O O O Hf O Hf O Hf O O O O O O O Hf O O O O Hf O Hf Hf Hf Hf Hf O O O O O O O O Hf Hf O O O O O O O O Hf Hf O O Hf O Hf O O Hf O Hf O Hf O O Hf O Hf O Hf Hf O Hf O O O O O O La In O O La O In O In In In La O O O O In La O O La La O O O O", "tags": "111000110111011110001100110111010010110011110001111000000001000001000001122112111111121221121221221122221211112111222112122222222112112122121122111111111111111111111111111111", "positions_angstrom": [[8.597, 6.623, 11.578], [5.203, 1.206, 14.107], [7.37, 2.532, 9.996], [8.991, 2.382, 6.183], [5.299, 9.043, 7.082], [9.316, 6.219, 5.097], [3.091, 5.357, 15.173], [8.484, 9.478, 10.54], [4.609, 7.704, 7.665], [2.866, 5.307, 11.274], [8.37, 3.046, 11.2], [4.288, 7.799, 14.193], [9.418, 9.768, 7.444], [3.391, 4.001, 12.101], [7.217, 5.35, 9.659], [6.639, 1.915, 14.485], [3.689, 5.265, 9.821], [3.86, 3.095, 7.97], [1.38, 1.75, 6.542], [6.755, 5.609, 5.089], [5.546, 10.141, 13.913], [4.844, 7.744, 9.266], [10.026, 8.776, 5.096], [5.055, 3.831, 5.83], [8.85, 1.926, 12.222], [8.605, 0.407, 9.763], [8.08, 2.36, 7.537], [5.593, 8.012, 10.678], [0.37, 4.63, 9.972], [9.842, 8.764, 9.864], [10.437, 7.407, 7.294], [7.47, 4.249, 11.948], [5.292, 5.45, 5.763], [2.692, 6.386, 6.114], [2.64, 0.888, 9.289], [8.342, 5.941, 8.723], [6.955, 8.897, 10.53], [9.88, 5.679, 9.244], [0.071, 2.704, 6.455], [8.96, 0.892, 5.478], [1.602, 4.014, 9.108], [3.569, 8.085, 12.761], [1.249, 5.375, 11.153], [3.28, 2.346, 11.992], [9.948, 10.167, 5.946], [8.339, 5.241, 7.282], [8.464, 3.611, 5.264], [7.68, 1.415, 8.851], [4.656, 1.839, 12.679], [1.752, 10.367, 10.125], [1.96, 1.849, 12.799], [4.161, 2.634, 6.448], [5.199, 0.071, 7.597], [8.218, 5.172, 5.663], [0.951, 0.298, 5.944], [2.693, 2.35, 5.776], [10.4, 7.28, 5.664], [2.547, 5.174, 7.207], [3.906, 0.121, 8.575], [8.917, 9.567, 12.109], [8.208, 7.57, 8.563], [5.4, 6.366, 7.13], [3.919, 6.022, 5.08], [6.625, 0.3, 8.304], [1.715, 1.569, 8.105], [3.221, 1.974, 10.404], [4.995, 1.237, 6.471], [9.597, 8.398, 8.294], [3.162, 4.442, 8.535], [3.12, 7.67, 7.008], [1.366, 6.71, 5.262], [7.334, 5.72, 11.242], [0.277, 10.034, 20.893], [1.912, 10.018, 24.586], [1.913, 6.521, 24.59], [8.359, 2.599, 19.438], [1.429, 6.481, 19.04], [1.91, 3.018, 24.587], [6.081, 8.542, 15.145], [8.354, 10.016, 19.869], [1.395, 9.978, 18.607], [2.826, 9.958, 16.988], [3.089, 6.365, 20.29], [0.201, 6.593, 20.881], [5.458, 9.921, 16.692], [4.317, 4.771, 22.577], [5.753, 8.326, 19.014], [9.566, 4.776, 22.576], [3.062, 8.269, 24.162], [5.627, 3.075, 20.906], [5.644, 5.302, 18.724], [9.57, 8.268, 22.577], [8.196, 6.991, 19.733], [3.059, 1.269, 24.159], [6.837, 1.271, 22.773], [9.529, 8.329, 20.473], [0.476, 10.019, 23.057], [5.727, 6.52, 23.061], [4.392, 8.093, 20.576], [6.959, 6.748, 18.152], [9.563, 1.275, 22.574], [1.592, 4.771, 22.772], [9.603, 10.023, 24.525], [9.601, 3.023, 24.527], [0.354, 8.245, 18.992], [9.604, 6.52, 24.532], [4.066, 1.555, 15.204], [0.582, 6.38, 17.09], [4.473, 1.472, 20.465], [3.863, 1.138, 17.162], [6.841, 4.772, 22.771], [0.665, 4.615, 19.017], [8.156, 5.228, 17.55], [2.926, 6.865, 17.567], [4.313, 1.27, 22.577], [7.164, 6.52, 24.59], [4.354, 10.021, 24.534], [6.889, 6.874, 14.202], [9.15, 9.738, 16.214], [8.308, 1.271, 24.158], [0.245, 2.848, 20.895], [4.354, 6.518, 24.53], [8.313, 8.27, 24.161], [1.596, 8.27, 22.771], [3.059, 4.768, 24.161], [7.16, 3.022, 24.588], [6.844, 8.269, 22.773], [5.723, 3.022, 23.06], [7.162, 10.019, 24.587], [9.525, 1.249, 20.35], [7.955, 9.301, 14.553], [5.724, 10.019, 23.062], [3.346, 4.099, 18.641], [7.812, 8.358, 17.01], [0.474, 3.021, 23.058], [2.175, 2.315, 17.074], [8.311, 4.771, 24.16], [1.588, 1.27, 22.77], [1.732, 2.884, 19.253], [0.476, 6.521, 23.061], [2.929, 8.844, 19.429], [4.403, 4.748, 20.363], [4.319, 8.276, 22.58], [4.35, 3.02, 24.529], [9.81, 3.552, 10.58], [9.996, 0.5, 14.624], [5.527, 6.468, 21.025], [4.527, 8.762, 11.635], [0.955, 2.342, 15.188], [4.179, 8.47, 17.603], [3.316, 6.543, 12.192], [2.16, 8.802, 13.038], [5.096, 5.241, 14.096], [0.449, 9.495, 16.835], [4.147, 5.136, 17.059], [5.477, 1.417, 18.491], [6.824, 10.164, 18.444], [9.573, 5.523, 16.088], [8.626, 7.632, 13.338], [0.767, 10.419, 12.079], [10.05, 7.018, 14.658], [5.472, 7.066, 16.533], [3.057, 2.998, 20.779], [0.353, 1.23, 18.82], [8.11, 0.721, 13.66], [7.382, 2.969, 17.101], [5.217, 10.078, 20.915], [9.595, 3.518, 15.665], [9.112, 4.704, 20.225], [1.799, 7.395, 15.472], [2.95, 1.002, 19.152], [5.634, 4.099, 15.989], [8.19, 0.684, 17.078], [5.956, 6.586, 11.459]]}, "run_times": ["melt and quench of 2 cells with the learned potential PET-MAD, 64 runs (174 atoms): 2,218 to 4,965 s each on 4 vCPUs (AMD EPYC, Intel Xeon).", "r²SCAN relaxation, 128 runs (174 atoms): 149 to 1,180 s each on 16 vCPUs (AMD EPYC, Intel Xeon).", "HSE06 single point, 4 runs (174 atoms): 470 to 795 s each on 16 vCPUs (AMD EPYC, Intel Xeon)."]}